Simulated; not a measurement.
{"formula": "La2Ni3Si2", "space_group": "P2_1/c", "property": "electric field gradients and quadrupole couplings", "method": {"name": "r²SCAN", "program": "our DFT code", "known_error": "In our tests on 74 crystals, 83 quadrupole couplings of various elements lay typically 10% from the measured ones, and within 25% four times in five, though small ones can be far off."}, "notes": ["The gradients are for atoms at rest. Vzz is the tensor's principal value of largest size. A coupling is the size of eQVzz/h, for the isotope's tabulated quadrupole moment Q (Stone, IAEA, INDC(NDS)-0833, 2021). A site's number counts its element's sites in the structure's order."], "caution": "Some of these results are doubtful; see the notes after them.", "structure": {"cell": {"a": 6.828, "b": 6.246, "c": 12.18, "beta": 91.49}, "sites": [["La", "4e", 0.0026, 0.1636, 0.3596], ["La", "4e", 0.331, 0.1371, 0.0875], ["Ni", "4e", 0.342, 0.0489, 0.8008], ["Ni", "4e", 0.3424, 0.6562, 0.7782], ["Ni", "4e", 0.3461, 0.5967, 0.98], ["Si", "4e", 0.1319, 0.6705, 0.3941], ["Si", "4e", 0.4974, 0.6366, 0.1491]], "relaxed_in": "r²SCAN", "starting_structure": "a measured one from the Crystallography Open Database"}, "values": {"sites": {"La1": {"Vzz_1e21_V_per_m2": -5.22, "asymmetry": 0.42, "Vzz_axis": "at 49° to its shortest bond (to Ni)", "isotope": "139La", "quadrupole_coupling_size_MHz": 26.0, "highest_NQR_line_MHz": 5.47}, "La2": {"Vzz_1e21_V_per_m2": -6.07, "asymmetry": 0.67, "Vzz_axis": "towards a neighbouring Ni", "isotope": "139La", "quadrupole_coupling_size_MHz": 30.2, "highest_NQR_line_MHz": 6.18}, "Ni1": {"Vzz_1e21_V_per_m2": 6.6, "asymmetry": 0.38, "isotope": "61Ni", "quadrupole_coupling_size_MHz": 25.9, "highest_NQR_line_MHz": 13.2}, "Ni2": {"Vzz_1e21_V_per_m2": 5.58, "asymmetry": 0.11, "isotope": "61Ni", "quadrupole_coupling_size_MHz": 21.8, "highest_NQR_line_MHz": 10.9}, "Ni3": {"Vzz_1e21_V_per_m2": 5.97, "asymmetry": 0.45, "isotope": "61Ni", "quadrupole_coupling_size_MHz": 23.4, "highest_NQR_line_MHz": 12.1}, "Si1": {"Vzz_1e21_V_per_m2": 2.27, "asymmetry": 0.26}, "Si2": {"Vzz_1e21_V_per_m2": 1.51, "asymmetry": 0.98}}}, "ground_state": {"method": "r²SCAN", "program": "our DFT code", "energy_above_hull_meV_per_atom": 0, "magnetic_order": "none"}, "notes_on_the_results": {"notes": ["The gradient at Ni1, Ni2 and Ni3 is less sure than the known error says. In our repeats of gradients over 0.3 × 10²¹ V/m² that passed our other checks, our DFT code's and VASP's sizes differed by over a quarter at 17 of 48 sites of Ni and 12 of 44 of Ir, against 4% of all others.", "At Ni1, Ni2, Ni3, Si1 and Si2, a coarser mesh of k-points may change the gradient by up to a quarter, or by 0.04 × 10²¹ V/m² where it is small.", "Where the asymmetry is near 1, Vzz's sign and axis say little."]}, "run_times": {"this_property": ["Our DFT code, r²SCAN single point with electric field gradients, 2 runs (28 atoms): 40 s (96 k-points) and 79 s (216 k-points) on 16 vCPUs (AMD EPYC)."]}}